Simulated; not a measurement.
{"formula": "MgGa2Al3", "space_group": "C2/m", "property": "electric field gradients and quadrupole couplings", "method": {"name": "r²SCAN", "program": "dft", "known_error": "In our tests on 74 crystals, 83 quadrupole couplings of various elements lay typically 10% from the measured ones, and within 25% four times in five, though small ones can be far off."}, "notes": ["The gradients are for atoms at rest. Vzz is the tensor's principal value of largest size. A coupling is the size of eQVzz/h, for the isotope's tabulated quadrupole moment Q (Stone, IAEA, INDC(NDS)-0833, 2021). A site's number counts its element's sites in the structure's order."], "caution": "Some of these results are doubtful; see the notes after them.", "values": {"sites": {"Mg": {"Vzz_1e21_V_per_m2": 0.07, "asymmetry": 0.65, "isotope": "25Mg", "quadrupole_coupling_size_MHz": 0.335, "highest_NQR_line_MHz": 0.094}, "Ga1": {"Vzz_1e21_V_per_m2": -5.3, "asymmetry": 0.33, "isotope": "69Ga", "quadrupole_coupling_size_MHz": 21.9, "highest_NQR_line_MHz": 11.2}, "Ga2": {"Vzz_1e21_V_per_m2": -4.57, "asymmetry": 0.83, "isotope": "69Ga", "quadrupole_coupling_size_MHz": 18.9, "highest_NQR_line_MHz": 10.5}, "Al1": {"Vzz_1e21_V_per_m2": -0.47, "asymmetry": 0.2, "Vzz_axis": "towards a neighbouring Al", "isotope": "27Al", "quadrupole_coupling_size_MHz": 1.67, "highest_NQR_line_MHz": 0.497}, "Al2": {"Vzz_1e21_V_per_m2": -0.43, "asymmetry": 0.51, "Vzz_axis": "at 23° to its shortest bond (to Ga)", "isotope": "27Al", "quadrupole_coupling_size_MHz": 1.53, "highest_NQR_line_MHz": 0.438}, "Al3": {"Vzz_1e21_V_per_m2": -0.7, "asymmetry": 0.62, "Vzz_axis": "at 15° to its shortest bond (to Ga)", "isotope": "27Al", "quadrupole_coupling_size_MHz": 2.47, "highest_NQR_line_MHz": 0.696}}}, "structure": {"cell": {"a": 17.706, "b": 2.955, "c": 9.253, "beta": 120.49}, "sites": [["Mg", "4i", 0.125, 0, 0.0198], ["Ga", "4i", 0.209, 0, 0.8242], ["Ga", "4i", 0.4641, 0, 0.8278], ["Al", "4i", 0.1057, 0, 0.4706], ["Al", "4i", 0.2902, 0, 0.6431], ["Al", "4i", 0.4429, 0, 0.3268]], "relaxed_in": "r²SCAN", "starting_structure": "a calculated one from the Alexandria database"}, "ground_state": {"method": "r²SCAN", "program": "dft", "energy_above_hull_meV_per_atom": 98, "magnetic_order": "none"}, "notes_on_the_results": {"notes": ["At Al1, a coarser mesh of k-points changes the gradient by 17%.", "At Al2, a coarser mesh of k-points changes the gradient by 5%.", "By Löwdin's projections, Al1's p orbital along the axis of Vzz holds 0.66 electrons, and the two across it 0.62 each on average; Al2's p orbital along the axis of Vzz holds 0.74 electrons, and the two across it 0.71 each on average; Al3's p orbital along the axis of Vzz holds 0.73 electrons, and the two across it 0.67 each on average. These counts move charge from anions to cations, so they compare only between sites with like neighbours, and to about 0.03 electron. In our tests an imbalance of under 0.2 electron followed the gradient poorly.", "At Mg, Ga1 and Ga2, a coarser mesh of k-points may change the gradient by up to a quarter, or by 0.04 × 10²¹ V/m² where it is small.", "Where the asymmetry is near 1, Vzz's sign and axis say little."]}, "run_times": {"this_property": ["r²SCAN single point with electric field gradients, 2 runs (12 atoms): 9 s (432 k-points) and 16 s (900 k-points) on 16 vCPUs (AMD EPYC).", "r²SCAN single point (12 atoms, 432 k-points): 11 s on 16 vCPUs (AMD EPYC).", "Together these used 9.6 vCPU-minutes."]}}